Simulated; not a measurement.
{"formula": "RbTlZnF6", "space_group": "P312", "property": "spin–orbit splittings at the band edges", "method": {"name": "r²SCAN with spin–orbit coupling", "program": "dft", "known_error": "In our tests on 11 semiconductors with no atom heavier than tellurium, r²SCAN's split-off energies were typically 5% under the measured ones (in Carrier and Wei, arXiv:cond-mat/0403409), while its gaps are usually too narrow, and its spin splittings have had only one test against measurement (Sakano et al., arXiv:1205.3005)."}, "notes": ["The bands, and so the gap, were made self-consistent with spin–orbit coupling, with no atom moved.", "Coordinates of k are in the reciprocal axes of the conventional cell.", "The remaining notes are on the crystal's structure and ground state.", "The gap of a halide in r²SCAN is typically 25 to 35% too narrow, by our tests."], "values": {"r²SCAN_gap_without_the_coupling_eV": 3.52, "r²SCAN_gap_with_the_coupling_eV": 3.52, "valence_top_at": "near k = (0.33, 0.33, 0.17)", "conduction_bottom_at": "Γ", "valence_spin_splitting_meV": 8, "conduction_spin_splitting_meV": 0, "conduction_spin_splitting_coefficient_α_eV_Å": "under 0.05"}, "structure": {"cell": {"a": 5.644, "c": 5.991}, "sites": [["Rb", "1a", 0, 0, 0], ["Tl", "1d", "1/3", "2/3", 0.5], ["Zn", "1f", "2/3", "1/3", 0.5], ["F", "6l", 0.3883, 0.0182, 0.6917]], "relaxed_in": "r²SCAN", "starting_structure": "a calculated one from the Alexandria database"}, "ground_state": {"method": "r²SCAN", "program": "dft", "energy_above_hull_meV_per_atom": 28, "magnetic_order": "none"}, "notes_on_the_results": {"notes": ["Without the coupling, neither edge is a threefold level that lies clear of the other bands, so no split-off energy is given.", "Spins at the valence edge: the band's two branches lie 7.6 meV apart. The edge is a valley away from the k-points at which time reversal makes them meet, so it has no linear coefficient.", "Spins at the conduction edge: the band's two branches lie within 1 meV of each other. Near Γ they have no splitting that is linear in k, or one with a coefficient under 0.05 eV Å."]}, "run_times": {"this_property": ["r²SCAN+SOC single point with band energies (9 atoms, 4×4×4 k-mesh, with a search for the band edges over many further k-points): 18 s on 16 vCPUs (Intel Xeon)."]}}